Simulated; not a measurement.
{"formula": "Bi2CdSe4", "space_group": "C2/m", "property": "Bader charges", "method": {"name": "r²SCAN+rVV10, with Bader's analysis of the density", "program": "our DFT code", "known_error": "In our tests on over 100 crystals, our DFT code's and VASP's mean charges of an element differed by 0.01 e in the median, and by about 0.3 e at most, in perchlorates, where our DFT code's match a calculation with all the electrons."}, "notes": ["Sites are numbered by element in the order of the structure's list, and are given only where an element's atoms differ by 0.05 e or more.", "A Bader charge is not an oxidation state: in a salt it's usually smaller, and in an alloy it also counts how the atoms share the space.", "Our own script averages the atoms' charges, and gives any maximum of the density on a bond between two like atoms of a non-metal or metalloid to those atoms.", "The values leave out spin–orbit coupling.", "The remaining notes are on the crystal's structure and ground state.", "Without spin–orbit coupling, the gap in r²SCAN+rVV10 of a compound of Pb, Bi or Po can be far wider than the real one, as it is in PbTe and Bi₂Te₃.", "With spin–orbit coupling a gap in r²SCAN+rVV10 is usually too narrow, so it needn't be nearer the real one than the gap without."], "structure": {"cell": {"a": 13.604, "b": 4.137, "c": 15.278, "beta": 116.61}, "sites": [["Bi", "4i", 0.2197, 0, 0.3719], ["Bi", "4i", 0.3505, 0, 0.1398], ["Cd", "2a", 0, 0, 0], ["Cd", "2c", 0, 0, 0.5], ["Se", "4i", 0.0097, 0, 0.1779], ["Se", "4i", 0.1739, 0, 0.6829], ["Se", "4i", 0.3338, 0, 0.9537], ["Se", "4i", 0.3966, 0, 0.5616]], "relaxed_in": "r²SCAN+rVV10", "starting_structure": "a calculated one from the Open Quantum Materials Database"}, "values": {"mean_charges_e": {"Bi": 1.15, "Cd": 0.87, "Se": -0.79}, "charges_of_unlike_sites_e": {"Se1": -0.76, "Se2": -0.79, "Se3": -0.79, "Se4": -0.84}, "mean_basin_volumes_Å3": {"Bi": 24.5, "Cd": 18.0, "Se": 31.3}}, "ground_state": {"method": "r²SCAN+rVV10", "program": "our DFT code", "energy_above_hull_meV_per_atom": 5, "magnetic_order": "none"}, "run_times": {"this_property": ["Our DFT code, r²SCAN+rVV10 single point with Bader charges (14 atoms, 135 k-points): 22 s on 16 vCPUs (Intel Xeon)."]}}